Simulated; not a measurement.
{"title": "The binding of Al–Mo pairs in Cu", "host": {"structure": "face-centred cubic", "space_group": "Fm-3m (225)", "sites_in_the_supercell": 108, "its_shortest_side_Å": 10.7}, "method": "Plane-wave PAW DFT in VASP 6.6.1, at 0 K and with no zero-point energy, in one periodic supercell of the ideal crystal. The learned potential PET-MAD proposed starts, and r²SCAN relaxed them. PBEsol and RPBE are single points on those structures, scaled to each one's own volume, and might themselves prefer others. All three share r²SCAN's corrections for a denser k-mesh and for elastic images. Relaxations were at a fixed lattice, at 420 eV on a 2×2×2 shifted mesh. The pairs' began shaken, and any symmetry that they nearly ended with was then made exact. The guests' values are from final single points at 500 eV, on a 4×4×4 shifted mesh, with Gaussian smearing of 0.2 eV extrapolated to none. The denser mesh is 6×6×6 shifted, with r²SCAN's density held, so VASP warns of its stress and forces, which aren't used. The potential relaxed 16 placings of the pair, and r²SCAN 3 of those: the nearest few, and the potential's lowest. So a lower form, or a bound one further apart, can have been missed. Alone, Mo was relaxed with spin. No lone moment over 0.15 μB lasted, and the pairs ran without spin. A run with spin began with a few cycles of PBEsol+U, which aren't meant to converge, so that its moments started full. No value has a U.", "definitions": "A binding energy is the total energy of the two lone guests' cells, less that of the pair's cell and the perfect one, so it's positive where they attract. It's corrected for each cell's elastic energy with its periodic images, by point dipoles in an anisotropic continuum, from r²SCAN's stresses and stiffness in all three methods. Each guest is on the site that r²SCAN found lowest for it alone, of those listed as tried, and may shift in a pair. Only the lowest place of each sort is given, and another, such as a second kind of void, can lie within 0.03 eV. The host lacks only the atoms that the guests replace. No further vacancy, antisite or third guest takes part, and nothing precipitates, though any of those may lie far lower. Spins are collinear, with no spin–orbit coupling. A relaxation volume is that by which the free crystal would swell, and a moment is that in the atom's own sphere. A guest's neighbours are the host's atoms up to 0.35 Å beyond its nearest. A lone guest's offset of under 0.1 Å from its site may only be left from a shaken start.", "lab_check": "Pairs of two substitutional guests narrowly missed one of our marks against measurements. For five first-neighbour pairs of In in Cu and Ag, measured by perturbed angular correlation (tabulated by Baumvol et al., Phys. Rev. B 22, 5115), r²SCAN's mean error is 0.032 eV, or 29% of their mean binding, where the mark was 30%. But its mean error in their differences is 78% of the mean difference, where the mark was 70%. The sign is right in those five, and in five of six others of In in Ag (measured by Sternik and Królas). The sixth, In–Mn, attracts in the lab, while r²SCAN finds next to no binding. No other host, and no non-metal guest, was checked.", "known_errors": "The cell's size is probably the largest error. Going from 108 to 256 atoms moved r²SCAN's binding energy of the closest pair by 0.004 eV (2%) for Al–Al in Cu and 0.005 (10%) for Cu–Cu in Al, but by 0.08 (48%) for Ti–O in Al, whose greatest fell by 0.06 (60%). So one of under about 0.1 eV may be the cell's, even where the methods agree. Relaxing at the coarser settings can leave 0.02 eV, which is 20% of a weak binding of 0.1 eV. In five cases, denser meshes moved r²SCAN's by up to 0.024 eV (at most 14% of a case's largest), and the other two methods', with the shared correction, by up to 0.04 (at most 42%). In two, a higher cutoff with harder datasets moved them by up to 0.008 eV (5%). Those tests moved a lone guest's relaxation volume by up to 1.3 Å³ (20%). A harder search with the same potential, from another seed, found no lower pair in 6 of 6 cases. All these tests were in Al or Cu, but for one of the self-consistent mesh in Mo. Halving the smearing moves a binding energy by 0.005 eV on average (5% of a weak one), and by up to 0.025. No second code has repeated these values.", "host's_volume_per_atom_Å³": {"r²SCAN": 11.39, "PBEsol": 11.31, "RPBE": 12.41}, "lone_guests_in_r²SCAN": {"Al": {"site": "in place of Cu", "neighbours_Å": "12 Cu at 2.54", "off_its_site_Å": 0.0, "Bader_charge": 1.76, "relaxation_volume_Å³": 2.5, "principal_elastic_dipoles_eV": [2.5, 2.5, 2.5]}, "Mo": {"site": "in place of Cu", "neighbours_Å": "12 Cu at 2.57", "off_its_site_Å": 0.0, "Bader_charge": 0.54, "moment_μB": 0.01, "relaxation_volume_Å³": 5.7, "principal_elastic_dipoles_eV": [5.8, 5.8, 5.8]}}, "pairs": [{"distance_Å": 2.64, "binding_energy_eV": {"r²SCAN": 0.09, "PBEsol": 0.066, "RPBE": 0.144}, "of_which_the_corrections_eV": {"for_images": 0.008, "to_the_densest_mesh": 0.035}, "r²SCAN": {"their_sites'_distance_Å": 2.53, "shared_neighbours": 4, "change_in_relaxation_volume_Å³": 0.5, "host's_largest_move_Å": 0.07, "Al": {"neighbours_Å": "1 Cu at 2.49, 4 Cu at 2.53, 2 Cu at 2.54, 4 Cu at 2.60", "off_its_site_Å": 0.07, "Bader_charge": 1.74}, "Mo": {"neighbours_Å": "1 Cu at 2.55, 6 Cu at 2.57, 4 Cu at 2.60", "off_its_site_Å": 0.04, "Bader_charge": 0.25}}}, {"distance_Å": 3.54, "binding_energy_eV": {"r²SCAN": 0.049, "PBEsol": 0.042, "RPBE": 0.064}, "of_which_the_corrections_eV": {"for_images": 0.005, "to_the_densest_mesh": 0.026}, "r²SCAN": {"their_sites'_distance_Å": 3.57, "shared_neighbours": 4, "change_in_relaxation_volume_Å³": 0.0, "host's_largest_move_Å": 0.06, "Al": {"neighbours_Å": "4 Cu at 2.53, 4 Cu at 2.55, 4 Cu at 2.56", "off_its_site_Å": 0.02, "Bader_charge": 1.77}, "Mo": {"neighbours_Å": "4 Cu at 2.57, 8 Cu at 2.58", "off_its_site_Å": 0.01, "Bader_charge": 0.55}}}, {"distance_Å": 4.42, "binding_energy_eV": {"r²SCAN": 0.046, "PBEsol": 0.048, "RPBE": 0.065}, "of_which_the_corrections_eV": {"for_images": 0.006, "to_the_densest_mesh": 0.017}, "r²SCAN": {"their_sites'_distance_Å": 4.37, "shared_neighbours": 2, "change_in_relaxation_volume_Å³": -0.1, "host's_largest_move_Å": 0.05, "Al": {"neighbours_Å": "3 Cu at 2.53, 4 Cu at 2.54, 4 Cu at 2.55, 1 Cu at 2.56", "off_its_site_Å": 0.03, "Bader_charge": 1.76}, "Mo": {"neighbours_Å": "9 Cu at 2.57, 2 Cu at 2.58, 1 Cu at 2.59", "off_its_site_Å": 0.01, "Bader_charge": 0.54}}}], "greatest_binding_energy_of_these_eV": {"r²SCAN": 0.09, "PBEsol": 0.066, "RPBE": 0.144}, "the_methods'_agreement": {"the_closest_form": "attracts in r²SCAN, PBEsol and RPBE", "each_method's_lowest_form": "attracts in r²SCAN, PBEsol and RPBE", "methods_that_prefer_another_form_than_r²SCAN's_by_over_0.02_eV": "none"}, "pairing_constant": {"about": "The number of pairs over the product of the lone guests' numbers, all three counted per host atom, in a dilute solution at equilibrium. It's summed over the listed forms that bind, each by its number of orientations, and has no vibrational or magnetic entropy, so it's good only to an order of magnitude at best. It's less sure where a lone guest rattles on its site, as F does in Cu, whose 24 orientations could as well count as one. The guests may not move fast enough to reach it.", "log10_at_100_°C": {"r²SCAN": 2.5, "PBEsol": 2.3, "RPBE": 3.1}, "log10_at_400_°C": {"r²SCAN": 2.1, "PBEsol": 2.0, "RPBE": 2.4}}, "atoms_near_r²SCAN's_lowest_pair_Å": "Al 0.00 0.00 0.00; Mo 1.86 -1.86 0.00; Cu -1.76 1.76 0.00; Cu -1.77 -0.04 1.81; Cu 0.04 1.77 1.81; Cu -1.77 -0.04 -1.81; Cu 0.04 1.77 -1.81; Cu 1.85 1.75 0.00; Cu -1.75 -1.85 0.00; Cu 3.67 -3.67 0.00; Cu 1.84 -3.66 1.83; Cu 1.84 -3.66 -1.83; Cu 3.66 -1.84 1.83; Cu 3.66 -1.84 -1.83; Cu 3.66 -0.02 0.00; Cu 0.02 -3.66 0.00; Cu 1.85 -0.02 1.83; Cu 1.85 -0.02 -1.83; Cu 0.02 -1.85 1.83; Cu 0.02 -1.85 -1.83", "doubts": ["Some of these results are doubtful; see the notes after them."], "notes_on_the_results": {"doubts": ["At 3.54 Å, the correction to the densest mesh is over half the size of r²SCAN's binding energy, and a denser one could change it again. The methods share that correction, so their agreement doesn't test it."]}, "run_times": ["a reference's energy against its size, by r²SCAN in VASP (1 atoms): 138 s on 32 vCPUs (AMD EPYC).", "a reference's energy against its size, by PBEsol in VASP (1 atoms): 50 s on 32 vCPUs (AMD EPYC).", "a reference's energy against its size, by RPBE in VASP (1 atoms): 55 s on 32 vCPUs (AMD EPYC).", "a relaxation by r²SCAN at the quick settings, in VASP, 6 runs (108 atoms): 539 to 3,181 s each on 32 vCPUs (AMD EPYC).", "the strained host, for its stiffness, by r²SCAN in VASP, 6 runs (1 atoms): 391 to 592 s each on 32 vCPUs (AMD EPYC).", "tests of the perfect cell for a distortion and a moment, by r²SCAN in VASP (108 atoms): 4,659 s on 32 vCPUs (AMD EPYC).", "a single point by r²SCAN at the final settings, and on a denser mesh with its density held, in VASP, 6 runs (108 atoms): 1,331 to 10,256 s each on 32 vCPUs (AMD EPYC).", "a search with the learned potential PET-MAD, 3 runs: 54 to 61 s each on 8 vCPUs (AMD EPYC).", "a single point by PBEsol at the final settings, in VASP, 6 runs (108 atoms): 366 to 2,852 s each on 32 vCPUs (AMD EPYC, Intel Xeon).", "a single point by RPBE at the final settings, in VASP, 6 runs (108 atoms): 449 to 1,774 s each on 32 vCPUs (AMD EPYC, Intel Xeon)."]}